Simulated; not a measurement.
{"formula": "EuPtGe", "space_group": "P2_13", "property": "relaxed structure and formation energy", "method": {"name": "r²SCAN", "program": "our DFT code", "known_error": "On alloys and other crystals with few anions or none in our tests, it missed measured formation enthalpies by 0.05 eV per atom and volumes by 1.5% on average. Its competing phases and elements may have used one too. Put on one zero, their energies agreed within 0.13 meV per atom in nine of ten, but about one magnetic run in fifty ended in another state."}, "notes": ["The hull is built from a list of measured and predicted phases of these elements, in the same method. Most of those were relaxed by a learned potential and then loosely by DFT, which in a few left the potential's cell as it was.", "In our tests the cohesive energies of 22 transition metals missed by 0.4 eV per atom on average, and a compound carries its elements' errors in proportion.", "The states at the Fermi level are averaged over about 0.1 eV.", "The formation energy is relative to distorted bcc Eu (antiferromagnetic in r²SCAN), fcc Pt and diamond Ge.", "r²SCAN puts Eu's filled 4f levels too high, which narrows the gap of a compound of divalent Eu or closes it, and its volume can be 5% too small.", "r²SCAN can choose the wrong magnetic order in a metal."], "caution": "Some of these results are doubtful; see the notes after them.", "values": {"formation_energy_eV_per_atom": -1.018, "energy_above_hull_meV_per_atom": 0, "cohesive_energy_eV_per_atom": 4.93, "band_gap_eV": 0.0, "states_at_fermi_level_per_eV_per_atom": 0.46, "unenhanced_sommerfeld_coefficient_mJ_per_K2_per_mol_of_atoms": 1.09, "density_g_per_cm3": 10.0, "volume_Å3_per_atom": 23.23, "magnetic_order": "ferromagnetic", "kind_of_order_is_decided_in_this_method": false, "net_moment_μB_per_formula_unit": 6.96, "formation_energy_with_spin_orbit_eV_per_atom": -1.005, "band_gap_with_spin_orbit_eV": 0.0, "states_at_fermi_level_with_spin_orbit_per_eV_per_atom": null, "dimensions_of_bonding": 3, "is_polar": false, "nearest_neighbours_Å": {"Pt–Ge": 2.39, "Eu–Pt": 3.25}, "neighbours": {"Eu": "4 Pt (3 at 3.25 and 1 at 3.36 Å), 4 Ge (3 at 3.25 and 1 at 3.38 Å) and 6 Eu at 4.00 Å [3 more Ge at 3.82 Å]", "Pt": "3 Ge at 2.39 Å and 4 Eu (3 at 3.25 and 1 at 3.36 Å)", "Ge": "3 Pt at 2.39 Å and 4 Eu (3 at 3.25 and 1 at 3.38 Å) [3 more Eu at 3.82 Å]"}, "lowest_mixture_of_other_formulas": [{"formula": "Eu2Pt2Ge", "space_group": "C2/c", "share_of_atoms": 0.476, "formation_energy_eV_per_atom": -1.024, "structure_is_by_analogy": true}, {"formula": "Eu2PtGe3", "space_group": "P6/mmm", "share_of_atoms": 0.286, "formation_energy_eV_per_atom": -0.891, "structure_is_by_analogy": true}, {"formula": "EuPt2Ge2", "space_group": "P2_1/c", "share_of_atoms": 0.238, "formation_energy_eV_per_atom": -0.913, "structure_is_from": "the Materials Project"}], "energy_above_that_mixture_meV_per_atom": -59}, "measured": ["Measured at an unlisted temperature: a = 6.546 Å (Pöttgen et al., Journal of Materials Chemistry 6, 635, 1996; COD 7222706). The relaxed volume is 0.6% smaller. In the measured cell, the relaxed fractional coordinates put every atom within 0.07 Å of its measured place.", "The measured magnetic order is antiferromagnetic, at 2.3 K, by neutron diffraction, on a polycrystal (Franco et al., Experimental Report 5-31-2537, 2018).", "The measured Néel temperature is 3.3 K (quoted by Franco et al., Experimental Report 5-31-2537, 2018).", "The measured valence of the f ion is 2.00, by Mössbauer spectroscopy (quoted by Matar et al., Zeitschrift für Naturforschung B, 2017).", "The measured effective moment of the f ion is 7.8 μB, from the magnetic susceptibility (Pöttgen et al., Journal of Materials Chemistry, 1996).", "A real order can be non-collinear, or repeat over a longer distance than any of the few arrangements that are calculated.", "Measured: band gap 0 eV (metallic, no gap).", "Measured: volume 23.38 Å³/atom (diffraction)."], "structure": {"cell": {"a": 6.532}, "sites": [["Eu", "4a", 0.124, 0.124, 0.124], ["Pt", "4a", 0.8273, 0.8273, 0.8273], ["Ge", "4a", 0.4227, 0.4227, 0.4227]], "relaxed_in": "r²SCAN", "before_relaxation": {"source": "a measured one from the Crystallography Open Database", "space_group": "P2_13", "cell": {"a": 6.546}, "sites": [["Eu", "4a", 0.1179, 0.1179, 0.1179], ["Pt", "4a", 0.8318, 0.8318, 0.8318], ["Ge", "4a", 0.4165, 0.4165, 0.4165]]}}, "repeats": [{"of": "relaxation and ground state", "report": ["VASP relaxed EuPtGe again in r²SCAN, from our DFT code's structure but with its own starting spins, with VASP's own PAW files and energies of the elements. Our DFT code's values are in brackets.", "It has space group P2_13, with a = 6.527 Å (6.532 Å), and no atom shifted by more than 0.018 Å within the cell.", "Formation energy: −1.024 eV per atom (−1.018).", "Volume: 23.18 Å³ per atom (23.23).", "Gap: 0.00 eV (0.00).", "Net moment: 6.94 μB per formula unit (6.96).", "Largest site moment: 6.79 μB (6.82).", "Magnetism: undecided, since the lowest states are too close to rank with confidence. One has opposed spins and no net moment, and the results here are for another, which is ferromagnetic, with a net moment of 6.94 μB per formula unit (μ₀M = 1.163 T). The moments within atomic spheres, whose radii are about 0.4 of each atom's shortest bond and so grow with it, are Eu 6.79 μB.", "This is the lowest state found from eight collinear starts. On the structure relaxed from parallel spins, rougher runs with fewer k-points give the states these energies in meV per Eu, by the share of Eu–Eu pairs that are opposed: parallel, 0; half at 4.00 Å, half at 6.10 Å and all at 6.53 Å, +0.4; 2/3 at 4.00 Å, 1/3 at 6.10 Å and 2/3 at 6.53 Å, +0.8; 2/3 at 4.00 Å, 2/3 at 6.10 Å and 1/3 at 6.53 Å, +1.1. The list leaves out further states, from +2.2 up."], "run_times": {"this_calculation": ["The learned potential PET-OMat, finite-difference Hessian to precondition DFT's relaxation, 2 runs: 11 s (24 atoms) and 12 s (12 atoms) on 4 vCPUs."]}}], "notes_on_the_results": {"notes": ["DFT reaches this structure both by itself and after a learned potential has taken the relaxation's first steps. No distortion of lower symmetry was looked for, except any that an order of spins or orbitals brings, so the crystal may be unstable against one.", "The values with spin–orbit coupling rest on a further run, with no atom moved and the spins started along c. All the others leave it out. In our tests on six compounds, our DFT code and VASP differed by 0.01 eV per atom on average in the coupling's effect on the formation energy. The states vary steeply with energy near the Fermi level, so their average can be far from the density at that level itself.", "Another structure of this formula, one built by analogy with a form of LaPtGe, in space group I4_1md, lies 4 meV per atom below the crystal, which counts as a tie, and its volume is about 3% smaller.", "The relaxed crystal is itself among the listed phases, one from the Materials Project, and the Materials Project or the COD lists a sample in its space group.", "The magnetic order is undecided, since the lowest states are too close to rank with confidence."]}, "run_times": {"relaxation_and_ground_state": ["Our DFT code, r²SCAN single point, 4 runs (12 atoms, spin-polarised): from 12 s (32 k-points) to 37 s (250 k-points, light settings) on 4 vCPUs (AMD EPYC), summing to 94 s.", "Our DFT code, r²SCAN single point, 9 runs (spin-polarised): from 22 s (12 atoms, 250 k-points, light settings) to 96 s (24 atoms, 128 k-points, light settings) on 16 vCPUs (AMD EPYC), summing to 9.4 min.", "Our DFT code, r²SCAN relaxation (12 atoms, 128 k-points, spin-polarised, 4 steps): 20 s on 16 vCPUs (AMD EPYC).", "Our DFT code, r²SCAN relaxation (12 atoms, 54 k-points, spin-polarised, 5 steps): 46 s on 4 vCPUs (AMD EPYC).", "Our DFT code, r²SCAN single point with band energies (12 atoms, 432 k-points, bands at 58 k-points, spin-polarised): 49 s on 16 vCPUs (AMD EPYC).", "Our DFT code, r²SCAN single point with density of states (12 atoms, 5×5×5 k-mesh, 10×10×10 k-mesh for the density of states, spin-polarised): 31 s on 16 vCPUs (AMD EPYC).", "Our DFT code, r²SCAN+SOC single point with density of states (12 atoms, 5×5×5 k-mesh, 10×10×10 k-mesh for the density of states): 16 min on 16 vCPUs (AMD EPYC).", "Together these used 7.3 vCPU-hours."]}}